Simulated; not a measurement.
{"formula": "CaFe2Al10", "space_group": "Cmcm", "property": "magnetic ground state among collinear orders", "method": {"name": "r²SCAN", "program": "dft", "known_error": "On metals of V to Ni other than oxides and halides in our tests, it told rightly whether a magnet has a net moment or is an antiferromagnet in 82 of 96, made strong magnets' net moments 14% too large on average, and gave moments to 13 of 22 that have no magnetic order. Its competing phases and elements may have used any of our builds. Put on one zero, their energies agreed within 0.13 meV per atom in nine of ten, but about one magnetic run in fifty ended in another state."}, "notes": ["The moments are spins alone, and a site's is that within a sphere whose radius is about 0.4 of its atom's shortest bond.", "Moments that are too large can reverse the polarisation's sign, as they do in iron.", "In our tests r²SCAN made most magnetic metals' net moments too large, a few by over half. A weak moment can be several times too large, and even a large one may not be real."], "caution": "Some of these results are doubtful; see the notes after them.", "structure": {"cell": {"a": 8.9, "b": 10.15, "c": 8.98}, "sites": [["Ca", "4c", 0, 0.1232, 0.25], ["Fe", "8d", 0.25, 0.25, 0], ["Al", "8e", 0.2295, 0, 0], ["Al", "8f", 0, 0.1615, 0.5973], ["Al", "8f", 0, 0.3766, 0.0502], ["Al", "8g", 0.1524, 0.6248, 0.25], ["Al", "8g", 0.2305, 0.3599, 0.25]], "relaxed_in": "r²SCAN", "starting_structure": "a calculated one from the Alexandria database"}, "values": {"magnetic_order": "ferromagnetic", "kind_of_order_is_decided_in_this_method": false, "net_moment_μB_per_formula_unit": 1.81, "magnetisation_T": 0.1, "site_moments_μB": {"Fe": 1.15}, "spin_polarisation_at_fermi_level_percent": -7, "list_of_orders": [{"order": "parallel spins", "energy_meV_per_magnetic_atom": 0}, {"order": "spins opposed in none of the Fe–Fe pairs at 4.45 Å, half at 4.49 Å and none at 5.08 Å", "energy_meV_per_magnetic_atom": 2.2}, {"order": "spins opposed in half of the Fe–Fe pairs at 4.45 Å, none at 4.49 Å and none at 5.08 Å", "energy_meV_per_magnetic_atom": 2.9}, {"order": "spins opposed in none of the Fe–Fe pairs at 4.45 Å, all at 4.49 Å and none at 5.08 Å", "energy_meV_per_magnetic_atom": 4.8}, {"order": "spins opposed in all of the Fe–Fe pairs at 4.45 Å, all at 4.49 Å and none at 5.08 Å", "energy_meV_per_magnetic_atom": 16.7}]}, "ground_state": {"method": "r²SCAN", "program": "dft", "energy_above_hull_meV_per_atom": 0}, "notes_on_the_results": {"notes": ["By their coarse meshes of k-points, the list's energies can be several meV off.", "The polarisation is averaged over about 0.1 eV, and is negative since it favours the minority spin.", "The magnetic order is undecided, since the lowest states are too close to rank with confidence. One of them has opposed spins and no net moment, and the values are for another.", "This is the lowest state found from 20 collinear starts. The list's distances and energies, per Fe, are from rougher runs with fewer k-points, on the structure relaxed from parallel spins. With the two compared states relaxed and with the full k-points, the best other state lies 1.0 meV per Fe higher. The list leaves out further states, from +10.6 up."]}}